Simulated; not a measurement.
{"series": "A molecule breaks one of a surface atom's bonds (the etchant: HF; the proton's relay: NH₃; the surface: α-cristobalite SiO₂(101) with 4.9 single silanols per nm²; the site: 1; the bond: to *O (a back bond); the atom's bonds to the solid: 1; the added atom: Si through O)", "what_changes": "the atom's end groups", "about": "These values are gathered from the members' own records, and the series may have further members that aren't given here. A pair of members is compared in the methods that have both. The methods disagree on it if two put it in opposite orders, each by more than any stated margin, and it's otherwise too close to tell if one is within that margin. Signs are counted likewise. A percentage is null where the mean size is within the margin. Agreement between methods doesn't show that they're right.", "quantities": [{"quantity": "the barrier from the lowest earlier minimum on the surface to the saddle, in eV", "methods_and_checks": ["Plane-wave PAW DFT on slabs in VASP 6.6.1, with no zero-point terms. A learned potential proposed the structures, r²SCAN+rVV10 converged them, and any other method is a single point on those. Where 17 saddles from the same search were set against experiments, mostly for small molecules on silicon and metals, r²SCAN+rVV10's energy from the gas was off by 0.38 eV on average (70% of their mean size), and too low in 16. Against seven measured activation energies of eliminations from silanes, halodisilanes and germanes in the gas, r²SCAN+rVV10 with zero-point terms was off by 0.18 eV on average (8%), and missed our mark on the changes between like reactions (0.28 eV off, or about 100% of their mean size). On those molecules ωB97M-V (7%) and CCSD(T) (5%) met our marks. The highest step of one atom's removal didn't predict the measured activation energies of eight whole etches of Si and SiO₂, and missed our mark. Three of those, all by halogens or their atoms, had a stage for which no path to a stable product was found, and the other five were off by 0.8 eV on average (about 80%). These checks, and any counts of repeated searches, are from calculations in our DFT code, another code. The quickest 26 of 28 steps that were searched afresh in both codes had the same sort of outcome, though in one a search found only a part of the path. Their r²SCAN+rVV10 barriers and other energies differed by a mean 0.018 eV (under 2%), and by at most 0.05 eV but for two reaction energies (0.13 and 0.28 eV), whose searches probably found different products. The other 2 weren't compared. RPBE has no dispersion term, so can put a state that dispersion binds, as it does a large adsorbed molecule, far too high. The methods' agreement is therefore also counted without it. A value “on a cluster” is a hybrid's on the slab, corrected to the named method on a cluster that is cut from it, and so isn't independent of that hybrid's."], "members": [{"member": "(CH₃)₃", "note": "Only a later part of the step has a saddle."}, {"member": "F(CH₃)₂", "note": "Its own record lists a doubt. In its adsorbed complex a proton is shared or has passed to a base.", "r²SCAN+rVV10": 0.97, "CCSD(T) on a cluster": 1.01, "HSE06-D3(BJ)": 1.03, "rev-vdW-DF2": 1.02, "RPBE": 0.99, "ωB97M-V on a cluster": 1.01}, {"member": "F₂(CH₃)", "note": "Only a later part of the step has a saddle. In its adsorbed complex a proton is shared or has passed to a base."}, {"member": "F₃", "note": "Its own record lists a doubt. Its path starts with one bond already parted, for which no saddle was located. In its adsorbed complex a proton is shared or has passed to a base.", "r²SCAN+rVV10": 0.72, "CCSD(T) on a cluster": 0.72, "HSE06-D3(BJ)": 0.75, "rev-vdW-DF2": 0.74, "RPBE": 0.55, "ωB97M-V on a cluster": 0.76}], "agreement": {"margin": 0.03, "all methods but CCSD(T) on a cluster and RPBE and ωB97M-V on a cluster": {"on_each_member's_sign": {"agree": 2, "disagree": 0}, "on_each_pair's_order": {"agree": 1, "disagree": 0}}, "all methods": {"on_each_member's_sign": {"agree": 2, "disagree": 0}, "on_each_pair's_order": {"agree": 1, "disagree": 0}}, "HSE06-D3(BJ) against r²SCAN+rVV10": {"on_each_member's_sign": {"agree": 2, "disagree": 0}, "on_each_pair's_order": {"agree": 1, "disagree": 0}, "mean_difference": 0.045, "mean_absolute_difference_as_percent_of_the_mean_size": 5.3, "mean_absolute_difference_in_changes_between_members_as_percent_of_their_mean_size": 12.0}, "rev-vdW-DF2 against r²SCAN+rVV10": {"on_each_member's_sign": {"agree": 2, "disagree": 0}, "on_each_pair's_order": {"agree": 1, "disagree": 0}, "mean_difference": 0.035, "mean_absolute_difference_as_percent_of_the_mean_size": 4.1, "mean_absolute_difference_in_changes_between_members_as_percent_of_their_mean_size": 12.0}, "CCSD(T) on a cluster against r²SCAN+rVV10": {"on_each_member's_sign": {"agree": 2, "disagree": 0}, "on_each_pair's_order": {"agree": 1, "disagree": 0}, "mean_difference": 0.02, "mean_absolute_difference_as_percent_of_the_mean_size": 2.4, "mean_absolute_difference_in_changes_between_members_as_percent_of_their_mean_size": 16.0}, "RPBE against r²SCAN+rVV10": {"on_each_member's_sign": {"agree": 2, "disagree": 0}, "on_each_pair's_order": {"agree": 1, "disagree": 0}, "mean_difference": -0.075, "mean_absolute_difference_as_percent_of_the_mean_size": 11.2, "mean_absolute_difference_in_changes_between_members_as_percent_of_their_mean_size": 76.0}, "ωB97M-V on a cluster against r²SCAN+rVV10": {"on_each_member's_sign": {"agree": 2, "disagree": 0}, "on_each_pair's_order": {"agree": 1, "disagree": 0}, "mean_difference": 0.04, "mean_absolute_difference_as_percent_of_the_mean_size": 4.7, "mean_absolute_difference_in_changes_between_members_as_percent_of_their_mean_size": 0.0}}}, {"quantity": "the largest rise on the whole way from the reactants to the products, any desorption included, in eV", "methods_and_checks": ["Plane-wave PAW DFT on slabs in VASP 6.6.1, with no zero-point terms. A learned potential proposed the structures, r²SCAN+rVV10 converged them, and any other method is a single point on those. Where 17 saddles from the same search were set against experiments, mostly for small molecules on silicon and metals, r²SCAN+rVV10's energy from the gas was off by 0.38 eV on average (70% of their mean size), and too low in 16. Against seven measured activation energies of eliminations from silanes, halodisilanes and germanes in the gas, r²SCAN+rVV10 with zero-point terms was off by 0.18 eV on average (8%), and missed our mark on the changes between like reactions (0.28 eV off, or about 100% of their mean size). On those molecules ωB97M-V (7%) and CCSD(T) (5%) met our marks. The highest step of one atom's removal didn't predict the measured activation energies of eight whole etches of Si and SiO₂, and missed our mark. Three of those, all by halogens or their atoms, had a stage for which no path to a stable product was found, and the other five were off by 0.8 eV on average (about 80%). These checks, and any counts of repeated searches, are from calculations in our DFT code, another code. The quickest 26 of 28 steps that were searched afresh in both codes had the same sort of outcome, though in one a search found only a part of the path. Their r²SCAN+rVV10 barriers and other energies differed by a mean 0.018 eV (under 2%), and by at most 0.05 eV but for two reaction energies (0.13 and 0.28 eV), whose searches probably found different products. The other 2 weren't compared. RPBE has no dispersion term, so can put a state that dispersion binds, as it does a large adsorbed molecule, far too high. The methods' agreement is therefore also counted without it. A value “on a cluster” is a hybrid's on the slab, corrected to the named method on a cluster that is cut from it, and so isn't independent of that hybrid's."], "members": [{"member": "(CH₃)₃", "note": "Only a later part of the step has a saddle."}, {"member": "F(CH₃)₂", "note": "Its own record lists a doubt. In its adsorbed complex a proton is shared or has passed to a base. It includes the relay's own desorption.", "r²SCAN+rVV10": 1.8, "CCSD(T) on a cluster": 1.67, "HSE06-D3(BJ)": 1.81, "rev-vdW-DF2": 1.74, "RPBE": 0.99, "ωB97M-V on a cluster": 1.76}, {"member": "F₂(CH₃)", "note": "Only a later part of the step has a saddle. In its adsorbed complex a proton is shared or has passed to a base."}, {"member": "F₃", "note": "Its own record lists a doubt. Its path starts with one bond already parted, for which no saddle was located. In its adsorbed complex a proton is shared or has passed to a base. It includes the relay's own desorption.", "r²SCAN+rVV10": 1.93, "CCSD(T) on a cluster": 1.73, "HSE06-D3(BJ)": 1.87, "rev-vdW-DF2": 1.81, "RPBE": 0.7, "ωB97M-V on a cluster": 1.84}], "agreement": {"margin": 0.03, "all methods but CCSD(T) on a cluster and RPBE and ωB97M-V on a cluster": {"on_each_member's_sign": {"agree": 2, "disagree": 0}, "on_each_pair's_order": {"agree": 1, "disagree": 0}}, "all methods": {"on_each_member's_sign": {"agree": 2, "disagree": 0}, "on_each_pair's_order": {"agree": 0, "disagree": 1}}, "HSE06-D3(BJ) against r²SCAN+rVV10": {"on_each_member's_sign": {"agree": 2, "disagree": 0}, "on_each_pair's_order": {"agree": 1, "disagree": 0}, "mean_difference": -0.025, "mean_absolute_difference_as_percent_of_the_mean_size": 1.9, "mean_absolute_difference_in_changes_between_members_as_percent_of_their_mean_size": 53.8}, "rev-vdW-DF2 against r²SCAN+rVV10": {"on_each_member's_sign": {"agree": 2, "disagree": 0}, "on_each_pair's_order": {"agree": 1, "disagree": 0}, "mean_difference": -0.09, "mean_absolute_difference_as_percent_of_the_mean_size": 4.8, "mean_absolute_difference_in_changes_between_members_as_percent_of_their_mean_size": 46.2}, "CCSD(T) on a cluster against r²SCAN+rVV10": {"on_each_member's_sign": {"agree": 2, "disagree": 0}, "on_each_pair's_order": {"agree": 1, "disagree": 0}, "mean_difference": -0.165, "mean_absolute_difference_as_percent_of_the_mean_size": 8.8, "mean_absolute_difference_in_changes_between_members_as_percent_of_their_mean_size": 53.8}, "RPBE against r²SCAN+rVV10": {"on_each_member's_sign": {"agree": 2, "disagree": 0}, "on_each_pair's_order": {"agree": 0, "disagree": 1}, "mean_difference": -1.02, "mean_absolute_difference_as_percent_of_the_mean_size": 54.7, "mean_absolute_difference_in_changes_between_members_as_percent_of_their_mean_size": 323.1}, "ωB97M-V on a cluster against r²SCAN+rVV10": {"on_each_member's_sign": {"agree": 2, "disagree": 0}, "on_each_pair's_order": {"agree": 1, "disagree": 0}, "mean_difference": -0.065, "mean_absolute_difference_as_percent_of_the_mean_size": 3.5, "mean_absolute_difference_in_changes_between_members_as_percent_of_their_mean_size": 38.5}}}, {"quantity": "the saddle's energy from the gas, in eV", "methods_and_checks": ["Plane-wave PAW DFT on slabs in VASP 6.6.1, with no zero-point terms. A learned potential proposed the structures, r²SCAN+rVV10 converged them, and any other method is a single point on those. Where 17 saddles from the same search were set against experiments, mostly for small molecules on silicon and metals, r²SCAN+rVV10's energy from the gas was off by 0.38 eV on average (70% of their mean size), and too low in 16. Against seven measured activation energies of eliminations from silanes, halodisilanes and germanes in the gas, r²SCAN+rVV10 with zero-point terms was off by 0.18 eV on average (8%), and missed our mark on the changes between like reactions (0.28 eV off, or about 100% of their mean size). On those molecules ωB97M-V (7%) and CCSD(T) (5%) met our marks. The highest step of one atom's removal didn't predict the measured activation energies of eight whole etches of Si and SiO₂, and missed our mark. Three of those, all by halogens or their atoms, had a stage for which no path to a stable product was found, and the other five were off by 0.8 eV on average (about 80%). These checks, and any counts of repeated searches, are from calculations in our DFT code, another code. The quickest 26 of 28 steps that were searched afresh in both codes had the same sort of outcome, though in one a search found only a part of the path. Their r²SCAN+rVV10 barriers and other energies differed by a mean 0.018 eV (under 2%), and by at most 0.05 eV but for two reaction energies (0.13 and 0.28 eV), whose searches probably found different products. The other 2 weren't compared. RPBE has no dispersion term, so can put a state that dispersion binds, as it does a large adsorbed molecule, far too high. The methods' agreement is therefore also counted without it. A value “on a cluster” is a hybrid's on the slab, corrected to the named method on a cluster that is cut from it, and so isn't independent of that hybrid's."], "members": [{"member": "(CH₃)₃", "note": "Only a later part of the step has a saddle."}, {"member": "F(CH₃)₂", "note": "Its own record lists a doubt. In its adsorbed complex a proton is shared or has passed to a base.", "r²SCAN+rVV10": -0.89, "CCSD(T) on a cluster": -0.6, "HSE06-D3(BJ)": -0.71, "rev-vdW-DF2": -0.77, "RPBE": 0.02, "ωB97M-V on a cluster": -0.71}, {"member": "F₂(CH₃)", "note": "Only a later part of the step has a saddle. In its adsorbed complex a proton is shared or has passed to a base."}, {"member": "F₃", "note": "Its own record lists a doubt. Its path starts with one bond already parted, for which no saddle was located. In its adsorbed complex a proton is shared or has passed to a base.", "r²SCAN+rVV10": -1.16, "CCSD(T) on a cluster": -0.91, "HSE06-D3(BJ)": -1.0, "rev-vdW-DF2": -1.03, "RPBE": -0.42, "ωB97M-V on a cluster": -0.98}], "agreement": {"margin": 0.03, "all methods but CCSD(T) on a cluster and RPBE and ωB97M-V on a cluster": {"on_each_member's_sign": {"agree": 2, "disagree": 0}, "on_each_pair's_order": {"agree": 1, "disagree": 0}}, "all methods": {"on_each_member's_sign": {"agree": 1, "disagree": 0, "too_close_to_tell": 1}, "on_each_pair's_order": {"agree": 1, "disagree": 0}}, "HSE06-D3(BJ) against r²SCAN+rVV10": {"on_each_member's_sign": {"agree": 2, "disagree": 0}, "on_each_pair's_order": {"agree": 1, "disagree": 0}, "mean_difference": 0.17, "mean_absolute_difference_as_percent_of_the_mean_size": 16.6, "mean_absolute_difference_in_changes_between_members_as_percent_of_their_mean_size": 7.4}, "rev-vdW-DF2 against r²SCAN+rVV10": {"on_each_member's_sign": {"agree": 2, "disagree": 0}, "on_each_pair's_order": {"agree": 1, "disagree": 0}, "mean_difference": 0.125, "mean_absolute_difference_as_percent_of_the_mean_size": 12.2, "mean_absolute_difference_in_changes_between_members_as_percent_of_their_mean_size": 3.7}, "CCSD(T) on a cluster against r²SCAN+rVV10": {"on_each_member's_sign": {"agree": 2, "disagree": 0}, "on_each_pair's_order": {"agree": 1, "disagree": 0}, "mean_difference": 0.27, "mean_absolute_difference_as_percent_of_the_mean_size": 26.3, "mean_absolute_difference_in_changes_between_members_as_percent_of_their_mean_size": 14.8}, "RPBE against r²SCAN+rVV10": {"on_each_member's_sign": {"agree": 1, "disagree": 0, "too_close_to_tell": 1}, "on_each_pair's_order": {"agree": 1, "disagree": 0}, "mean_difference": 0.825, "mean_absolute_difference_as_percent_of_the_mean_size": 80.5, "mean_absolute_difference_in_changes_between_members_as_percent_of_their_mean_size": 63.0}, "ωB97M-V on a cluster against r²SCAN+rVV10": {"on_each_member's_sign": {"agree": 2, "disagree": 0}, "on_each_pair's_order": {"agree": 1, "disagree": 0}, "mean_difference": 0.18, "mean_absolute_difference_as_percent_of_the_mean_size": 17.6, "mean_absolute_difference_in_changes_between_members_as_percent_of_their_mean_size": 0.0}}}, {"quantity": "the adsorption energy, in eV", "methods_and_checks": ["Plane-wave PAW DFT on slabs in VASP 6.6.1, with no zero-point terms. A learned potential proposed the structures, r²SCAN+rVV10 converged them, and any other method is a single point on those. Where 17 saddles from the same search were set against experiments, mostly for small molecules on silicon and metals, r²SCAN+rVV10's energy from the gas was off by 0.38 eV on average (70% of their mean size), and too low in 16. Against seven measured activation energies of eliminations from silanes, halodisilanes and germanes in the gas, r²SCAN+rVV10 with zero-point terms was off by 0.18 eV on average (8%), and missed our mark on the changes between like reactions (0.28 eV off, or about 100% of their mean size). On those molecules ωB97M-V (7%) and CCSD(T) (5%) met our marks. The highest step of one atom's removal didn't predict the measured activation energies of eight whole etches of Si and SiO₂, and missed our mark. Three of those, all by halogens or their atoms, had a stage for which no path to a stable product was found, and the other five were off by 0.8 eV on average (about 80%). These checks, and any counts of repeated searches, are from calculations in our DFT code, another code. The quickest 26 of 28 steps that were searched afresh in both codes had the same sort of outcome, though in one a search found only a part of the path. Their r²SCAN+rVV10 barriers and other energies differed by a mean 0.018 eV (under 2%), and by at most 0.05 eV but for two reaction energies (0.13 and 0.28 eV), whose searches probably found different products. The other 2 weren't compared. RPBE has no dispersion term, so can put a state that dispersion binds, as it does a large adsorbed molecule, far too high. The methods' agreement is therefore also counted without it. A value “on a cluster” is a hybrid's on the slab, corrected to the named method on a cluster that is cut from it, and so isn't independent of that hybrid's."], "members": [{"member": "(CH₃)₃", "note": "Its own record lists a doubt. Its path starts with one bond already parted, for which no saddle was located.", "r²SCAN+rVV10": -1.64, "CCSD(T) on a cluster": -1.51, "HSE06-D3(BJ)": -1.54, "rev-vdW-DF2": -1.56, "RPBE": -0.84, "ωB97M-V on a cluster": -1.55}, {"member": "F(CH₃)₂", "note": "Its own record lists a doubt. In its adsorbed complex a proton is shared or has passed to a base.", "r²SCAN+rVV10": -1.86, "CCSD(T) on a cluster": -1.61, "HSE06-D3(BJ)": -1.74, "rev-vdW-DF2": -1.79, "RPBE": -0.97, "ωB97M-V on a cluster": -1.72}, {"member": "F₂(CH₃)", "note": "Its own record lists a doubt. Its path starts with one bond already parted, for which no saddle was located. In its adsorbed complex a proton is shared or has passed to a base.", "r²SCAN+rVV10": -1.82, "CCSD(T) on a cluster": -1.51, "HSE06-D3(BJ)": -1.7, "rev-vdW-DF2": -1.72, "RPBE": -1.0, "ωB97M-V on a cluster": -1.61}, {"member": "F₃", "note": "Its own record lists a doubt. Its path starts with one bond already parted, for which no saddle was located. In its adsorbed complex a proton is shared or has passed to a base.", "r²SCAN+rVV10": -1.87, "CCSD(T) on a cluster": -1.63, "HSE06-D3(BJ)": -1.75, "rev-vdW-DF2": -1.78, "RPBE": -0.96, "ωB97M-V on a cluster": -1.74}], "agreement": {"margin": 0.03, "all methods but CCSD(T) on a cluster and RPBE and ωB97M-V on a cluster": {"on_each_member's_sign": {"agree": 4, "disagree": 0}, "on_each_pair's_order": {"agree": 5, "disagree": 0, "too_close_to_tell": 1}}, "all methods": {"on_each_member's_sign": {"agree": 4, "disagree": 0}, "on_each_pair's_order": {"agree": 2, "disagree": 1, "too_close_to_tell": 3}}, "HSE06-D3(BJ) against r²SCAN+rVV10": {"on_each_member's_sign": {"agree": 4, "disagree": 0}, "on_each_pair's_order": {"agree": 5, "disagree": 0, "too_close_to_tell": 1}, "mean_difference": 0.115, "mean_absolute_difference_as_percent_of_the_mean_size": 6.4, "mean_absolute_difference_in_changes_between_members_as_percent_of_their_mean_size": 8.2}, "rev-vdW-DF2 against r²SCAN+rVV10": {"on_each_member's_sign": {"agree": 4, "disagree": 0}, "on_each_pair's_order": {"agree": 5, "disagree": 0, "too_close_to_tell": 1}, "mean_difference": 0.085, "mean_absolute_difference_as_percent_of_the_mean_size": 4.7, "mean_absolute_difference_in_changes_between_members_as_percent_of_their_mean_size": 13.7}, "CCSD(T) on a cluster against r²SCAN+rVV10": {"on_each_member's_sign": {"agree": 4, "disagree": 0}, "on_each_pair's_order": {"agree": 4, "disagree": 0, "too_close_to_tell": 2}, "mean_difference": 0.233, "mean_absolute_difference_as_percent_of_the_mean_size": 12.9, "mean_absolute_difference_in_changes_between_members_as_percent_of_their_mean_size": 75.3}, "RPBE against r²SCAN+rVV10": {"on_each_member's_sign": {"agree": 4, "disagree": 0}, "on_each_pair's_order": {"agree": 3, "disagree": 1, "too_close_to_tell": 2}, "mean_difference": 0.855, "mean_absolute_difference_as_percent_of_the_mean_size": 47.6, "mean_absolute_difference_in_changes_between_members_as_percent_of_their_mean_size": 54.8}, "ωB97M-V on a cluster against r²SCAN+rVV10": {"on_each_member's_sign": {"agree": 4, "disagree": 0}, "on_each_pair's_order": {"agree": 5, "disagree": 0, "too_close_to_tell": 1}, "mean_difference": 0.143, "mean_absolute_difference_as_percent_of_the_mean_size": 7.9, "mean_absolute_difference_in_changes_between_members_as_percent_of_their_mean_size": 50.7}}}, {"quantity": "the reaction energy, in eV", "methods_and_checks": ["Plane-wave PAW DFT on slabs in VASP 6.6.1, with no zero-point terms. A learned potential proposed the structures, r²SCAN+rVV10 converged them, and any other method is a single point on those. Where 17 saddles from the same search were set against experiments, mostly for small molecules on silicon and metals, r²SCAN+rVV10's energy from the gas was off by 0.38 eV on average (70% of their mean size), and too low in 16. Against seven measured activation energies of eliminations from silanes, halodisilanes and germanes in the gas, r²SCAN+rVV10 with zero-point terms was off by 0.18 eV on average (8%), and missed our mark on the changes between like reactions (0.28 eV off, or about 100% of their mean size). On those molecules ωB97M-V (7%) and CCSD(T) (5%) met our marks. The highest step of one atom's removal didn't predict the measured activation energies of eight whole etches of Si and SiO₂, and missed our mark. Three of those, all by halogens or their atoms, had a stage for which no path to a stable product was found, and the other five were off by 0.8 eV on average (about 80%). These checks, and any counts of repeated searches, are from calculations in our DFT code, another code. The quickest 26 of 28 steps that were searched afresh in both codes had the same sort of outcome, though in one a search found only a part of the path. Their r²SCAN+rVV10 barriers and other energies differed by a mean 0.018 eV (under 2%), and by at most 0.05 eV but for two reaction energies (0.13 and 0.28 eV), whose searches probably found different products. The other 2 weren't compared. RPBE has no dispersion term, so can put a state that dispersion binds, as it does a large adsorbed molecule, far too high. The methods' agreement is therefore also counted without it. A value “on a cluster” is a hybrid's on the slab, corrected to the named method on a cluster that is cut from it, and so isn't independent of that hybrid's."], "members": [{"member": "(CH₃)₃", "note": "Its own record lists a doubt. It's to the lowest product found. The path's own is -0.03 eV in r²SCAN+rVV10.", "r²SCAN+rVV10": -0.16, "HSE06-D3(BJ)": 0.0, "rev-vdW-DF2": -0.13, "RPBE": -0.52}, {"member": "F(CH₃)₂", "note": "Its own record lists a doubt. In its adsorbed complex a proton is shared or has passed to a base.", "r²SCAN+rVV10": -0.06, "CCSD(T) on a cluster": 0.06, "HSE06-D3(BJ)": 0.07, "rev-vdW-DF2": -0.05, "RPBE": -0.36, "ωB97M-V on a cluster": 0.04}, {"member": "F₂(CH₃)", "note": "Its own record lists a doubt. In its adsorbed complex a proton is shared or has passed to a base. It's to the lowest product found. The path's own is +0.01 eV in r²SCAN+rVV10.", "r²SCAN+rVV10": -0.08, "HSE06-D3(BJ)": 0.03, "rev-vdW-DF2": -0.09, "RPBE": -0.34}, {"member": "F₃", "note": "Its own record lists a doubt. In its adsorbed complex a proton is shared or has passed to a base. It's to the lowest product found. The path's own is +0.05 eV in r²SCAN+rVV10.", "r²SCAN+rVV10": -0.03, "HSE06-D3(BJ)": 0.05, "rev-vdW-DF2": -0.07, "RPBE": -0.26}], "agreement": {"margin": 0.03, "all methods but RPBE and CCSD(T) on a cluster and ωB97M-V on a cluster": {"on_each_member's_sign": {"agree": 0, "disagree": 2, "too_close_to_tell": 2}, "on_each_pair's_order": {"agree": 2, "disagree": 0, "too_close_to_tell": 4}}, "all methods": {"on_each_member's_sign": {"agree": 0, "disagree": 2, "too_close_to_tell": 2}, "on_each_pair's_order": {"agree": 2, "disagree": 0, "too_close_to_tell": 4}}, "HSE06-D3(BJ) against r²SCAN+rVV10": {"on_each_member's_sign": {"agree": 0, "disagree": 1, "too_close_to_tell": 3}, "on_each_pair's_order": {"agree": 2, "disagree": 0, "too_close_to_tell": 4}, "mean_difference": 0.12, "mean_absolute_difference_as_percent_of_the_mean_size": 145.5, "mean_absolute_difference_in_changes_between_members_as_percent_of_their_mean_size": 63.4}, "rev-vdW-DF2 against r²SCAN+rVV10": {"on_each_member's_sign": {"agree": 3, "disagree": 0, "too_close_to_tell": 1}, "on_each_pair's_order": {"agree": 3, "disagree": 0, "too_close_to_tell": 3}, "mean_difference": -0.0025, "mean_absolute_difference_as_percent_of_the_mean_size": 27.3, "mean_absolute_difference_in_changes_between_members_as_percent_of_their_mean_size": 56.1}, "RPBE against r²SCAN+rVV10": {"on_each_member's_sign": {"agree": 3, "disagree": 0, "too_close_to_tell": 1}, "on_each_pair's_order": {"agree": 4, "disagree": 0, "too_close_to_tell": 2}, "mean_difference": -0.287, "mean_absolute_difference_as_percent_of_the_mean_size": 348.5, "mean_absolute_difference_in_changes_between_members_as_percent_of_their_mean_size": 104.9}}}]}